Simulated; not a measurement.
{"formula": "SrLaAsTe", "space_group": "R3m", "property": "spin–orbit splittings at the band edges", "method": {"name": "r²SCAN with spin–orbit coupling", "program": "dft", "known_error": "In our tests on 11 semiconductors with no atom heavier than tellurium, r²SCAN's split-off energies were typically 5% under the measured ones (in Carrier and Wei, arXiv:cond-mat/0403409), while its gaps are usually too narrow, and its spin splittings have had only one test against measurement (Sakano et al., arXiv:1205.3005)."}, "notes": ["The bands, and so the gap, were made self-consistent with spin–orbit coupling, with no atom moved.", "Coordinates of k are in the reciprocal axes of the conventional cell.", "The remaining notes are on the crystal's structure and ground state.", "Without spin–orbit coupling, a narrow gap in r²SCAN+rVV10 of a compound of Sb, Te, Hg or Tl can be too wide as well as too narrow.", "With spin–orbit coupling a gap in r²SCAN+rVV10 is usually too narrow, so it needn't be nearer the real one than the gap without."], "values": {"r²SCAN_gap_without_the_coupling_eV": 1.14, "r²SCAN_gap_with_the_coupling_eV": 0.98, "valence_top_at": "Γ", "conduction_bottom_at": "zone-boundary point k = (0, 0.5, 1)", "valence_split_off_energy_eV": 0.48, "valence_spin_splitting_meV": 0, "valence_spin_splitting_coefficient_α_eV_Å": "under 0.05", "conduction_spin_splitting_meV": 0, "conduction_spin_splitting_coefficient_α_eV_Å": 0.18}, "structure": {"cell": {"a": 4.511, "c": 22.513}, "sites": [["Sr", "3a", 0, 0, 0], ["La", "3a", 0, 0, 0.4833], ["As", "3a", 0, 0, 0.7485], ["Te", "3a", 0, 0, 0.241]], "relaxed_in": "r²SCAN+rVV10", "starting_structure": "a calculated one from the Alexandria database"}, "ground_state": {"method": "r²SCAN+rVV10", "program": "dft", "energy_above_hull_meV_per_atom": 73, "magnetic_order": "none"}, "notes_on_the_results": {"notes": ["Without the coupling, the valence edge at Γ has three levels within 121 meV. With it, the second pair of levels there lies 83 meV lower than the first, and the third 534 meV lower. That fits one threefold level which the crystal field has split, with a split-off energy of 482 meV, though the levels' orbitals weren't examined.", "Without the coupling, the conduction edge isn't a threefold level that lies clear of the other bands, so it gets no split-off energy.", "Spins at the valence edge: the band's two branches lie within 1 meV of each other. Near Γ they have no splitting that is linear in k, or one with a coefficient under 0.05 eV Å.", "Spins at the conduction edge: the band's two branches lie within 1 meV of each other. Near the zone-boundary point k = (0, 0.5, 1) they part by 2αk, with a linear coefficient α of 0.18 eV Å along [1 0 0] and next to nothing across it. The spins keep mostly to one axis, roughly along [1 3 −1]. Their component along it makes up 98% of their squared length, with each direction of k weighted by its splitting squared. The points that are equivalent to it, or nearly, have other axes, and over them all the share is 46%. Rashba's pattern makes up 56% of the spins' squared length, with the same weights."]}, "run_times": {"this_property": ["r²SCAN single point, 2 runs (4 atoms): 7 s (64 k-points) and 13 s (256 k-points) on 4 vCPUs (AMD EPYC).", "r²SCAN single point with band energies, 2 runs (4 atoms, 64 k-points): 7 s (bands at 8 k-points) and 10 s (bands at 68 k-points) on 4 vCPUs (AMD EPYC).", "r²SCAN+SOC single point with band energies (4 atoms, 64 k-points, with a search for the band edges over many further k-points): 14 s on 16 vCPUs (AMD EPYC).", "Together these used 6.2 vCPU-minutes."]}}